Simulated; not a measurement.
{"formula": "Na3MnSiO4(CO3)", "space_group": "P2_1/m", "property": "orbital make-up of the electronic states", "method": {"name": "r²SCAN+U (U = 1.7 eV on Mn), with Löwdin's projections of the states", "program": "our DFT code", "known_error": "In our tests on eleven compounds of Cr to Ni, VASP's U, which acts on other orbitals than our DFT code's, gave the d states 1 to 9 points more of the valence edge, in one made the lowest empty state another band's, and moved the d states' centre up by up to 0.4 eV and the anion's p down by up to 0.6 in the five where those were compared, while another choice of orbitals often changes a share by 10 to 60% of itself."}, "notes": ["Our DFT code projects the states on free atoms' orbitals, made orthogonal by Löwdin's method, and our own script averages over energy, so counts and shares are approximate.", "A shell's centre is the mean energy of the middle 80% of its filled states, over all its element's atoms, and its marks are the means around their 10% and 90% points. Its count includes its share of the bonds, so a formally empty shell has one too.", "What a shell has below the lowest energy that is counted, as in the 2s bands of N, O and F, is left out, so its count can be short.", "Energies are from the valence-band top, and states are counted down to −12 eV. A shell may have gaps between its marks, so its centre is a mean and needn't be a level. Weight in a distant band can pull a mark far out, and the centre too.", "The U lowers the filled states of the shell that it acts on and raises the empty ones, so these figures depend on its size.", "The shares of the highest filled and the lowest empty state are means over any states that are degenerate with them. Those within 0.3 eV can differ, since a flatter band nearby can outweigh that state.", "The rest of the states lies in shells that aren't named, such as most elements' outer s, or in no orbital, as between the atoms. Most metals' empty p shells aren't projected on, so their neighbours' counts and shares take in part of that weight.", "The remaining notes are on the crystal's structure and ground state.", "In our tests on oxides, the gap in r²SCAN with a U missed measured ones by 0.5 eV on average, and was about as often too wide as too narrow.", "r²SCAN+U can choose the wrong magnetic order, or give one to a crystal that really has none."], "caution": "The crystal's structure or ground state is in some doubt; see the notes after the results.", "values": {"filled_shells": {"Mn 3d": {"electrons_per_atom": 4.9, "centre_eV": -3.32, "lower_mark_eV": -5.6, "upper_mark_eV": -0.8}, "Si 3p": {"electrons_per_atom": 0.9, "centre_eV": -4.3, "lower_mark_eV": -5.4, "upper_mark_eV": -2.3}, "C 2p": {"electrons_per_atom": 1.4, "centre_eV": -6.68, "lower_mark_eV": -7.1, "upper_mark_eV": -5.8}, "O 2p": {"electrons_per_atom": 5.0, "centre_eV": -3.2, "lower_mark_eV": -6.9, "upper_mark_eV": -1.1}}, "shares_within_0.3_eV_of_the_valence_band_top_percent": {"O 2p": 60, "Mn 3d": 34, "Si 3p": 1, "the rest": 5}, "shares_within_0.3_eV_of_the_conduction_band_bottom_percent": {"Mn 3d": 57, "O 2p": 33, "Si 3p": 2, "the rest": 8}, "shares_of_the_highest_filled_state_percent": {"O 2p": 61, "Mn 3d": 34, "Si 3p": 1, "the rest": 4}, "shares_of_the_lowest_empty_state_percent": {"Mn 3d": 59, "O 2p": 30, "Si 3p": 2, "the rest": 9}}, "structure": {"cell": {"a": 5.186, "b": 6.398, "c": 9.046, "beta": 90.67}, "sites": [["Na", "2e", 0.2208, 0.25, 0.0942], ["Na", "4f", 0.2591, 0.5045, 0.7371], ["Mn", "2e", 0.7822, 0.25, 0.6466], ["Si", "2e", 0.312, 0.25, 0.427], ["C", "2e", 0.7186, 0.25, 0.945], ["O", "2e", 0.162, 0.25, 0.5804], ["O", "2e", 0.4917, 0.25, 0.8896], ["O", "2e", 0.6267, 0.25, 0.4572], ["O", "2e", 0.7604, 0.25, 0.0847], ["O", "2e", 0.9177, 0.25, 0.8578], ["O", "4f", 0.249, 0.0485, 0.3201]], "relaxed_in": "r²SCAN+U (U = 1.7 eV on Mn)", "starting_structure": "a calculated one from the Materials Project"}, "ground_state": {"method": "r²SCAN+U", "program": "our DFT code", "energy_above_hull_meV_per_atom": 0, "magnetic_order": "antiferromagnetic"}, "notes_on_the_results": {"notes": ["The remaining notes are on the crystal's structure and ground state.", "The electrons with a U may settle in several states, and this is the lowest that a search found in this cell."]}, "run_times": {"this_property": ["Our DFT code, r²SCAN+U single point with density of states (52 atoms, 36 k-points, 324-point k-mesh for the density of states, spin-polarised): 10 min on 16 vCPUs (Intel Xeon)."]}}